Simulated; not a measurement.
{"formula": "La2Pt4AgGa3", "space_group": "P-4m2", "property": "optical response and colour of a metal", "method": {"name": "r²SCAN", "program": "dft", "known_error": "In our tests on 21 metals, its reflectance near 633 nm missed the measured one by 4 percentage points in the median, but by 19 to 28 in copper, TiN and AuAl₂, and in an earlier test by 38 in VN."}, "notes": ["The spectrum is that of independent particles, without local fields or spin–orbit coupling. The free electrons' damping isn't calculated, but taken as 0.1 eV. The transitions between bands are smeared by 0.1 eV, and their lifetimes, which would smooth peaks and dips, are left out.", "A reflectance is a flat surface's at normal incidence, and the colour is that of its mirror reflection in daylight. They and ε are means over polarisations. The film is free-standing and has that mean ε, and the sunlight is AM1.5G. The sphere is far smaller than the wavelength, and a value for a range is a mean over photon energy. The dip is the lowest clear local minimum from 390 to 750 nm, and its place is only rough.", "r²SCAN misplaces the f levels of La, so the transitions from or to them are unreliable.", "The lowest plasmon is taken as the first energy at which ε₁ rises through zero with an ε₂ under 2, or under 5 if that zero is sharp. The strongest peak of energy loss can lie far higher. Over 8 eV ε₁ often grazes zero, so the plasmon can be many eV wide, and another zero could have counted. Its energy hasn't been tested against measurement."], "values": {"unscreened_plasma_energy_of_free_electrons_eV": 3.95, "least_unscreened_plasma_energy_over_polarisations_eV": 3.59, "polarisation_of_plasmon_and_onset": "across c", "lowest_plasmon_eV": 12.47, "interband_onset_eV": null, "reflectance_percent": {"450 nm": 40, "550 nm": 45, "633 nm": 56, "650 nm": 57}, "permittivity_at_633_nm": {"ε1": -4.5, "ε2": 13}, "dip_in_reflectance": {"wavelength_nm": 440, "reflectance_percent": 40}, "interband_ε2": {"0.5 eV": 96, "0.75 eV": 54, "1 eV": 38, "1.25 eV": 26, "1.5 eV": 18, "2 eV": 13, "3 eV": 12, "5 eV": 7.6}, "plasmonic_quality_−ε1/ε2_at_633_nm": 0.34, "colour_CIELAB": {"L*": 74, "a*": 7, "b*": 7, "C*": 10}, "sunlight_absorbed_by_an_opaque_piece_percent": 41, "daylight_through_a_10_nm_film_percent": 37, "width_of_hyperbolic_range_eV": 0.0, "absorption_of_a_small_sphere_in_water_um2_per_um3": {"400 to 700 nm": 20, "700 to 1350 nm": 6.0}, "mean_interband_ε2_from_800_to_2500_nm": 43}, "structure": {"cell": {"a": 4.167, "c": 11.368}, "sites": [["La", "2g", 0, 0.5, 0.252], ["Pt", "1a", 0, 0, 0], ["Pt", "1b", 0.5, 0.5, 0], ["Pt", "2g", 0, 0.5, 0.6545], ["Ag", "1c", 0.5, 0.5, 0.5], ["Ga", "1d", 0, 0, 0.5], ["Ga", "2g", 0, 0.5, 0.8745]], "relaxed_in": "r²SCAN", "starting_structure": "a calculated one from the Alexandria database"}, "ground_state": {"method": "r²SCAN", "program": "dft", "energy_above_hull_meV_per_atom": 33, "magnetic_order": "none"}, "notes_on_the_results": {"notes": ["The free electrons' plasma energy is 3.95 eV (4.1 across c and 3.6 along c). The plasmon is given for light polarised across c, where the crystal conducts best. That polarisation's ε₁ first rises through zero at 2.40 eV, but with an ε₂ of 12 that is too damped to count as a plasmon. The lowest zero that is sharp, or has little loss, is the plasmon at 12.47 eV.", "For light polarised across c, the ε₂ of the transitions between bands is already over 1 at 0.3 eV, the lowest energy that is looked at, so no onset is given. A clear window, in which it stays under 1 just above the plasmon, is looked for only where the plasmon lies under 5 eV.", "At 633 nm, depending on the polarisation, it reflects 54% across c and 60% along c, a contrast of 6 points.", "The absorption of a small sphere of it in water has no strong, clear peak between 0.5 and 5 eV, but rises to 64 μm² per μm³ by 5 eV. The sphere's plasmon needs ε₁ near −3.5 and a small ε₂.", "From 3.11 eV to 4.18 eV, ε₁ is negative for one polarisation and positive for another, and that is the widest of several such stretches. But to count as hyperbolic it has to be larger in size than ε₂ in both, and no such range is 0.05 eV wide. Within that stretch it comes nearest at 3.84 eV, where ε is −1.2 + 9.4i across c and 3.5 + 13i along c."]}, "run_times": {"this_property": ["r²SCAN single point with independent-particle optics (10 atoms, 288 k-points, 181 bands, k·p interpolation between the k-points): 4.3 min on 4 vCPUs (Intel Xeon)."]}}